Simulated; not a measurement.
{"formula": "Sr11Os4O24", "space_group": "I4_1/a", "property": "Bader charges", "method": {"name": "r²SCAN, with Bader's analysis of the density", "program": "our DFT code", "known_error": "In our tests on over 100 crystals, our DFT code's and VASP's mean charges of an element differed by 0.01 e in the median, and by about 0.3 e at most, in perchlorates, where our DFT code's match a calculation with all the electrons."}, "notes": ["Sites are numbered by element in the order of the structure's list, and are given only where an element's atoms differ by 0.05 e or more.", "A Bader charge is not an oxidation state: in a salt it's usually smaller, and in an alloy it also counts how the atoms share the space.", "Our own script averages the atoms' charges, and gives any maximum of the density on a bond between two like atoms of a non-metal or metalloid to those atoms.", "The values leave out spin–orbit coupling.", "The remaining notes are on the crystal's structure and ground state.", "The magnetic orders were compared without spin–orbit coupling, which is strong on Os, and can change which is lowest.", "r²SCAN can choose the wrong magnetic order, or give one to a crystal that really has none."], "caution": "The crystal's structure or ground state is in some doubt; see the notes after the results.", "values": {"mean_charges_e": {"Sr": 1.63, "Os": 2.64, "O": -1.19}, "charges_of_unlike_sites_e": {"Os1": 2.5, "Os2": 2.79, "O1": -1.2, "O2": -1.11, "O3": -1.18, "O4": -1.17, "O5": -1.19, "O6": -1.28}, "mean_basin_volumes_Å3": {"Sr": 16.1, "Os": 9.6, "O": 13.8}}, "structure": {"origin_choice": 2, "cell": {"a": 11.692, "c": 16.028}, "sites": [["Sr", "4a", 0, 0.25, 0.125], ["Sr", "8e", 0, 0.25, 0.3617], ["Sr", "16f", 0.0239, 0.0366, 0.719], ["Sr", "16f", 0.2049, 0.0127, 0.1373], ["Os", "8c", 0, 0, 0], ["Os", "8d", 0, 0, 0.5], ["O", "16f", 0.013, 0.4758, 0.1175], ["O", "16f", 0.0758, 0.4221, 0.5841], ["O", "16f", 0.0966, 0.1267, 0.476], ["O", "16f", 0.1044, 0.4374, 0.4213], ["O", "16f", 0.1148, 0.1131, 0.9972], ["O", "16f", 0.1214, 0.3828, 0.9814]], "relaxed_in": "r²SCAN", "starting_structure": "a calculated one from the Materials Project"}, "ground_state": {"method": "r²SCAN", "program": "our DFT code", "energy_above_hull_meV_per_atom": 0, "magnetic_order": "antiferromagnetic", "kind_of_order_is_decided_in_this_method": false}, "notes_on_the_results": {"notes": ["The remaining notes are on the crystal's structure and ground state.", "The magnetic order is undecided, since the lowest states are too close to rank with confidence.", "The ground state's band edges weren't searched for again with spin–orbit coupling, so its gap with that may be too wide.", "Without a U, the gap in r²SCAN of a compound with moments on an open d shell can be several times too narrow."]}, "run_times": {"this_property": ["Our DFT code, r²SCAN single point with Bader charges (78 atoms, 4×4×4 k-mesh, spin-polarised): 21 min on 16 vCPUs (Intel Xeon)."]}}